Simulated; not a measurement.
{"material": "amorphous SiO₂/largely crystalline HfO₂ with an oxide layer of 50% Sr and 50% Zr, at 10.9×10¹⁴ cations/cm²", "family": "thinner and thicker dipole layers between amorphous silica and largely crystalline hafnia", "design": {"dopant": "Zr", "codopant": "Sr", "share": 50, "cations": 12}, "added_cations_1e14_per_cm2": {"Sr": 5.44, "Zr": 5.44}, "method": "Learned potentials made this structure. NEP89 quenched the two films, and PET-MAD relaxed them, and then, with every mass set to 25 u, melted the middle of the stack at 5000 K, held it at 3200 K for 4.5 ps, cooled it to 1400 K in 9 ps and then to 100 K, and relaxed it. r²SCAN at 500 eV (PAW, Γ point, dipole correction) then relaxed it for up to 12 steps, towards 0.12 eV/Å. Atoms tagged 0 stayed where the potentials put them, and those tagged 2 moved as one body. The undoped stacks' and crystalline oxides' values were calculated beforehand in the DFT code, with the same PAW files. A threshold shift is the vacuum step of a blank, which is the same stack with a layer of HfO₂, less this stack's. The blank's layer has as many cations as this one. What HSE06 adds to the blank is taken from a blank with eight. No cell was tested for whether bonds still join the silica to the hafnia.", "check_against_measurements": "At this dose the method failed its check. With La, Al and Y, mean shifts from the blank were 0.37 V off, where predicting no shift gives 0.29, though the three came out in the measured order. From the stack with no layer, which wasn't the check's zero, they were 0.20 V off. The measured values were interpolated or scaled from other doses, and the other elements and quantities are unchecked at this one. Measured with Sr alone, in other stacks: the most negative of five caps of unknown dose (Kirsch et al., Applied Physics Letters, 2008), whose shifts were 0.25 to 0.6 V in size (Sivasubramani et al., VLSI Symposium 2007). No measured shift was compared for Zr.", "limits": "There is no silicon channel, gate metal or fixed charge, and the layer was put at the interface by hand. The potentials have no explicit long-range electrostatics. PET-MAD's energies favour large dipoles more than r²SCAN's do, so it probably exaggerates differences between layers. The slab's free faces can set its gap. The melt's height is fixed by an assumed volume for each oxide, which the added thickness mostly repeats.", "note": "This is one small glass. Its step scatters from glass to glass by 0.6 to 1.2 V, depending on the layer, so only the mean of many is a prediction. A state's shares are as the DFT code divides it among the atoms, and another division would give other shares.", "zero_of_the_shifts": "The blank only adds HfO₂ to HfO₂, which should shift nothing, yet its vacuum step lies 0.41 ± 0.05 V from that of the stack with no layer, for an unknown cause. So the zero of these shifts is unsure by about that much, and those from the blank were mostly more negative than the measured ones.", "threshold_shift_of_all_cells_V": {"mean": -0.906, "standard_error": 0.074, "cells": 127, "mean_from_the_stack_with_no_layer": -0.501}, "r2SCAN": {"vacuum_step_hafnia_less_silica_eV": -0.131, "slab_gap_eV": 3.445, "highest_filled_state_shares": {"O": 0.95, "Si": 0.0, "Hf": 0.04, "Sr": 0.0, "Zr": 0.01}, "lowest_empty_state_shares": {"O": 0.63, "Si": 0.27, "Hf": 0.0, "Sr": 0.1, "Zr": 0.01}, "threshold_shift_V": -1.752, "largest_force_left_eV_per_angstrom": 0.084, "dopants": {"Sr": {"effective_coordination_number": 5.14, "oxygen_bond_angstrom": 2.509, "share_of_its_oxygens_on_Si": 0.56, "share_of_its_oxygens_on_Hf": 0.28}, "Zr": {"effective_coordination_number": 6.06, "oxygen_bond_angstrom": 2.131, "share_of_its_oxygens_on_Si": 0.21, "share_of_its_oxygens_on_Hf": 0.69}}, "Si_O_Si_bridges": 42, "oxygens_on_one_Si": 12, "O_O_bonds": 0}, "structure_from_the_learned_potentials": {"cell_angstrom": [10.5, 10.5, 31.0], "elements": "O O O Si O O O Si Si Si O O O O Si O O O O O O O O O O Si Si O O O Si Si O Si O O Si O O O Si Si Si O Si O O Si O O O O O O O O Si O Si O O Si Si O Si O Si Si O Si O O O Hf O O Hf O O Hf O O O Hf O O Hf Hf Hf O O Hf Hf O O O Hf Hf O O O O O O O Hf O Hf Hf Hf O O O O O O O Hf O O Hf O O Hf O Hf O O O Hf Hf O Hf O O O O O O O O Hf Hf O Sr Sr O O O O O Sr O Sr O O Zr Zr O Zr O O O Sr O Zr Zr O O O O Zr Sr O", "tags": "100111011010110110000010100110101110001000001010011100100010110000110111221221111112122221112211212222122111121212221111221121111111212112222121111111111111111111111111111111", "positions_angstrom": [[7.012, 2.439, 12.21], [8.244, 7.063, 5.408], [1.873, 1.411, 7.227], [6.291, 2.742, 13.669], [2.996, 5.431, 13.366], [2.806, 5.863, 10.083], [1.326, 9.439, 7.496], [4.317, 5.32, 9.482], [10.282, 2.856, 9.776], [7.905, 9.722, 8.703], [7.448, 3.501, 14.586], [9.821, 8.393, 6.686], [9.298, 7.508, 11.959], [2.489, 3.145, 14.136], [4.308, 3.884, 6.616], [4.384, 7.948, 19.363], [5.323, 4.816, 10.688], [9.495, 9.501, 9.033], [7.973, 9.884, 5.492], [5.726, 4.216, 5.893], [7.394, 2.097, 5.76], [3.8, 10.243, 7.721], [7.416, 8.285, 13.711], [7.485, 3.846, 7.809], [7.627, 5.896, 9.701], [7.238, 3.66, 6.197], [0.405, 1.994, 6.976], [1.382, 2.895, 10.089], [0.772, 5.954, 16.892], [1.698, 5.361, 7.963], [6.255, 6.168, 10.461], [2.68, 9.256, 8.344], [3.435, 3.308, 11.545], [2.784, 9.786, 11.516], [9.464, 1.916, 10.824], [7.784, 0.582, 7.822], [1.443, 4.853, 6.432], [3.001, 4.612, 5.922], [4.176, 9.396, 12.176], [8.394, 4.509, 5.418], [8.338, 4.94, 8.667], [3.43, 1.327, 7.617], [1.965, 6.646, 8.902], [0.536, 7.417, 8.959], [7.982, 7.086, 12.737], [4.382, 4.26, 8.22], [9.512, 4.267, 9.635], [0.031, 8.687, 8.089], [7.431, 8.528, 7.665], [2.437, 9.468, 9.924], [1.614, 9.039, 12.348], [6.617, 6.918, 11.822], [0.649, 3.451, 6.34], [0.347, 5.81, 5.629], [7.297, 9.802, 10.161], [4.195, 2.248, 6.529], [9.213, 5.822, 5.944], [9.158, 5.789, 7.571], [8.814, 4.32, 14.125], [9.852, 1.128, 6.096], [5.197, 6.725, 9.336], [8.007, 8.682, 15.234], [8.248, 0.815, 6.269], [3.086, 7.684, 8.283], [8.273, 8.459, 6.249], [10.147, 2.132, 8.372], [3.489, 3.891, 13.097], [2.836, 2.23, 10.486], [3.798, 1.894, 9.089], [8.661, 2.122, 12.249], [2.568, 0.927, 11.419], [5.068, 3.799, 13.558], [9.172, 0.962, 23.316], [5.248, 9.798, 24.017], [9.814, 7.848, 20.374], [3.975, 2.656, 25.215], [5.448, 6.119, 23.704], [1.181, 4.248, 19.2], [10.225, 5.232, 21.421], [4.001, 4.233, 20.953], [9.738, 2.653, 18.561], [8.822, 3.738, 22.988], [0.612, 9.978, 21.389], [2.868, 7.681, 24.961], [9.541, 9.186, 15.02], [1.08, 4.332, 23.522], [5.342, 2.585, 23.674], [7.802, 0.919, 24.853], [0.41, 6.328, 23.504], [5.783, 1.412, 14.395], [6.497, 0.834, 20.115], [10.304, 3.435, 20.457], [2.628, 4.334, 24.824], [3.429, 9.636, 25.41], [3.047, 2.503, 20.292], [7.361, 6.445, 22.707], [0.01, 2.53, 23.781], [2.234, 0.699, 21.003], [6.047, 8.067, 24.506], [6.896, 5.906, 25.202], [3.834, 4.239, 23.179], [6.362, 4.304, 23.297], [2.935, 5.866, 19.979], [8.762, 9.44, 24.815], [1.174, 8.276, 24.052], [0.759, 6.318, 19.966], [9.118, 0.115, 19.193], [5.688, 9.596, 20.055], [7.922, 7.668, 21.111], [8.023, 7.54, 24.376], [4.853, 10.199, 18.194], [9.171, 2.588, 25.334], [1.3, 6.945, 14.651], [1.497, 2.664, 25.387], [1.598, 6.09, 25.265], [1.152, 0.673, 23.846], [6.428, 8.909, 21.869], [7.916, 1.604, 19.004], [0.725, 2.212, 21.702], [5.682, 3.303, 21.32], [10.259, 9.769, 23.253], [3.902, 7.709, 23.303], [3.685, 9.714, 21.106], [7.382, 4.447, 21.503], [6.186, 10.476, 25.592], [4.156, 6.251, 18.199], [9.374, 7.907, 22.844], [1.354, 3.239, 16.68], [8.282, 3.038, 20.481], [3.396, 7.561, 21.188], [0.13, 7.884, 16.169], [4.84, 6.083, 21.632], [7.934, 4.232, 24.7], [7.171, 8.378, 19.348], [6.465, 0.857, 23.288], [1.617, 6.884, 21.869], [1.796, 8.061, 19.338], [6.696, 2.671, 25.183], [9.326, 5.965, 24.712], [3.852, 0.859, 23.339], [4.053, 5.947, 25.223], [0.099, 9.368, 19.222], [2.727, 1.055, 24.985], [1.849, 0.275, 19.124], [6.396, 10.231, 12.331], [1.024, 6.618, 12.287], [9.361, 3.47, 12.831], [3.939, 2.042, 16.915], [8.749, 0.725, 12.973], [9.664, 8.092, 17.917], [3.387, 7.533, 16.849], [3.563, 8.075, 14.383], [5.988, 6.273, 17.602], [9.894, 9.784, 11.518], [3.689, 10.032, 15.839], [3.386, 4.867, 16.707], [10.055, 4.289, 17.406], [5.456, 0.516, 16.402], [4.5, 4.236, 18.898], [3.077, 9.219, 17.86], [9.625, 5.624, 18.899], [7.422, 5.93, 20.171], [6.825, 1.763, 17.336], [1.901, 1.172, 15.448], [1.193, 9.416, 16.937], [7.968, 6.663, 18.058], [1.84, 4.972, 15.384], [10.062, 4.389, 15.123], [8.274, 5.741, 13.583], [8.286, 7.292, 16.038], [8.136, 4.784, 17.124], [2.89, 3.166, 18.121], [5.967, 3.973, 16.657], [6.846, 9.619, 15.829]]}, "structure_after_r2SCAN": {"cell_angstrom": [10.5, 10.5, 31.0], "elements": "O O O Si O O O Si Si Si O O O O Si O O O O O O O O O O Si Si O O O Si Si O Si O O Si O O O Si Si Si O Si O O Si O O O O O O O O Si O Si O O Si Si O Si O Si Si O Si O O O Hf O O Hf O O Hf O O O Hf O O Hf Hf Hf O O Hf Hf O O O Hf Hf O O O O O O O Hf O Hf Hf Hf O O O O O O O Hf O O Hf O O Hf O Hf O O O Hf Hf O Hf O O O O O O O O Hf Hf O Sr Sr O O O O O Sr O Sr O O Zr Zr O Zr O O O Sr O Zr Zr O O O O Zr Sr O", "tags": "100111011010110110000010100110101110001000001010011100100010110000110111221221111112122221112211212222122111121212221111221121111111212112222121111111111111111111111111111111", "positions_angstrom": [[6.911, 2.535, 12.026], [8.244, 7.063, 5.408], [1.873, 1.411, 7.227], [6.223, 2.819, 13.505], [2.979, 5.513, 13.224], [2.805, 5.862, 10.073], [1.326, 9.439, 7.496], [4.312, 5.314, 9.479], [10.255, 2.838, 9.782], [7.905, 9.722, 8.703], [7.418, 3.489, 14.431], [9.821, 8.393, 6.686], [9.285, 7.405, 11.797], [2.459, 3.215, 13.973], [4.308, 3.884, 6.616], [4.364, 8.042, 19.126], [5.353, 4.844, 10.658], [9.495, 9.501, 9.033], [7.973, 9.884, 5.492], [5.726, 4.216, 5.893], [7.394, 2.097, 5.76], [3.8, 10.243, 7.721], [7.508, 8.432, 13.473], [7.485, 3.846, 7.809], [7.626, 5.928, 9.663], [7.238, 3.66, 6.197], [0.405, 1.994, 6.976], [1.348, 2.854, 10.112], [0.738, 6.018, 16.714], [1.698, 5.361, 7.963], [6.242, 6.212, 10.391], [2.68, 9.256, 8.344], [3.453, 3.387, 11.429], [2.722, 9.808, 11.489], [9.395, 1.883, 10.771], [7.784, 0.582, 7.822], [1.443, 4.853, 6.432], [3.001, 4.612, 5.922], [4.095, 9.294, 12.103], [8.394, 4.509, 5.418], [8.338, 4.94, 8.667], [3.43, 1.327, 7.617], [1.965, 6.646, 8.902], [0.536, 7.417, 8.959], [7.951, 7.113, 12.603], [4.382, 4.26, 8.22], [9.502, 4.261, 9.632], [0.031, 8.687, 8.089], [7.431, 8.528, 7.665], [2.397, 9.523, 9.895], [1.494, 9.139, 12.28], [6.56, 7.008, 11.727], [0.649, 3.451, 6.34], [0.347, 5.81, 5.629], [7.278, 9.796, 10.151], [4.195, 2.248, 6.529], [9.213, 5.822, 5.944], [9.158, 5.789, 7.571], [8.744, 4.379, 13.984], [9.852, 1.128, 6.096], [5.176, 6.719, 9.259], [8.037, 8.853, 15.013], [8.248, 0.815, 6.269], [3.086, 7.684, 8.283], [8.273, 8.459, 6.249], [10.147, 2.132, 8.372], [3.474, 3.98, 12.98], [2.837, 2.242, 10.467], [3.798, 1.894, 9.089], [8.546, 2.196, 12.147], [2.67, 0.961, 11.44], [5.047, 3.933, 13.461], [9.098, 1.055, 23.052], [5.175, 9.891, 23.753], [9.767, 7.948, 20.144], [3.901, 2.749, 24.95], [5.374, 6.212, 23.44], [1.14, 4.328, 18.996], [10.156, 5.366, 21.189], [3.936, 4.342, 20.725], [9.712, 2.728, 18.328], [8.75, 3.825, 22.72], [0.525, 10.108, 21.113], [2.794, 7.774, 24.697], [9.578, 9.339, 14.801], [1.006, 4.425, 23.257], [5.268, 2.679, 23.41], [7.728, 1.012, 24.588], [0.337, 6.421, 23.24], [5.638, 1.495, 14.173], [6.52, 0.904, 19.877], [10.224, 3.567, 20.225], [2.554, 4.428, 24.56], [3.355, 9.729, 25.145], [2.998, 2.594, 20.061], [7.301, 6.518, 22.445], [-0.064, 2.623, 23.517], [2.183, 0.81, 20.774], [5.974, 8.16, 24.242], [6.823, 5.999, 24.938], [3.76, 4.332, 22.914], [6.289, 4.397, 23.033], [2.882, 5.97, 19.715], [8.688, 9.533, 24.55], [1.1, 8.369, 23.787], [0.704, 6.429, 19.71], [9.062, 0.167, 18.757], [5.68, 9.686, 19.83], [7.88, 7.743, 20.87], [7.949, 7.633, 24.112], [4.828, 10.288, 17.985], [9.097, 2.682, 25.07], [1.268, 7.008, 14.483], [1.423, 2.758, 25.122], [1.525, 6.183, 25.001], [1.078, 0.766, 23.582], [6.392, 8.987, 21.637], [7.888, 1.694, 18.731], [0.655, 2.328, 21.441], [5.605, 3.392, 21.06], [10.186, 9.862, 22.989], [3.828, 7.802, 23.039], [3.639, 9.817, 20.857], [7.299, 4.54, 21.242], [6.112, 10.569, 25.328], [4.144, 6.346, 17.983], [9.298, 8.01, 22.585], [1.326, 3.329, 16.481], [8.207, 3.153, 20.201], [3.329, 7.673, 20.936], [0.113, 7.965, 15.977], [4.787, 6.175, 21.364], [7.86, 4.325, 24.435], [7.151, 8.477, 19.106], [6.391, 0.95, 23.024], [1.566, 6.97, 21.617], [1.782, 8.19, 19.172], [6.622, 2.764, 24.918], [9.253, 6.058, 24.448], [3.778, 0.952, 23.074], [3.979, 6.04, 24.959], [0.066, 9.48, 18.996], [2.654, 1.148, 24.721], [1.827, 0.387, 18.888], [6.246, 10.311, 12.27], [1.027, 6.677, 12.168], [9.264, 3.568, 12.648], [3.874, 2.109, 16.722], [8.576, 0.848, 12.958], [9.726, 8.057, 17.743], [3.301, 7.607, 16.678], [3.57, 8.081, 14.298], [5.962, 6.384, 17.338], [9.71, 9.77, 11.648], [3.653, 10.1, 15.647], [3.373, 4.943, 16.493], [10.018, 4.357, 17.187], [5.388, 0.608, 16.208], [4.474, 4.329, 18.678], [3.043, 9.304, 17.706], [9.547, 5.622, 18.711], [7.351, 6.023, 19.904], [6.762, 1.875, 17.098], [1.844, 1.22, 15.302], [1.159, 9.496, 16.751], [7.948, 6.726, 17.845], [1.812, 5.036, 15.218], [10.042, 4.453, 14.91], [8.112, 5.789, 13.509], [8.294, 7.477, 15.832], [8.113, 4.904, 16.821], [2.85, 3.257, 17.93], [5.913, 4.073, 16.453], [6.829, 9.77, 15.539]]}, "run_times": ["melt and quench of 2 cells with the learned potential PET-MAD, 64 runs (174 atoms): 2,868 to 5,263 s each on 4 vCPUs (AMD EPYC, Intel Xeon).", "r²SCAN relaxation, 127 runs (174 atoms): 126 to 1,047 s each on 16 vCPUs (AMD EPYC, Intel Xeon).", "HSE06 single point, 4 runs (174 atoms): 421 to 773 s each on 16 vCPUs (AMD EPYC)."]}